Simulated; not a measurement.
{"formula": "CsGaTe2", "space_group": "C2/c", "property": "orbital make-up of the electronic states", "method": {"name": "r²SCAN+rVV10, with Löwdin's projections of the states", "program": "our DFT code", "known_error": "In our tests on 61 crystals, our DFT code and VASP agreed within 0.05 eV on a centre and 1 point on a share nine times in ten, but another choice of orbitals often changes a share by 10 to 60% of itself, and typically moves a centre by 0.1 eV, or by 0.3 for an early metal's d and 0.7 for a metal's p."}, "notes": ["Our DFT code projects the states on free atoms' orbitals, made orthogonal by Löwdin's method, and our own script averages over energy, so counts and shares are approximate.", "A shell's centre is the mean energy of the middle 80% of its filled states, over all its element's atoms, and its marks are the means around their 10% and 90% points. Its count includes its share of the bonds, so a formally empty shell has one too.", "Energies are from the valence-band top, and states are counted down to −17 eV. A shell may have gaps between its marks, so its centre is a mean and needn't be a level. Weight in a distant band can pull a mark far out, and the centre too.", "The shares of the highest filled and the lowest empty state are means over any states that are degenerate with them. Those within 0.3 eV can differ, since a flatter band nearby can outweigh that state.", "The rest of the states lies in shells that aren't named, such as most elements' outer s, or in no orbital, as between the atoms. Most metals' empty p shells aren't projected on, so their neighbours' counts and shares take in part of that weight.", "The empty d shell of Cs isn't projected on, so the other atoms' shares take in part of that weight.", "These states are calculated without spin–orbit coupling, which would split Cs 5p and Te 5p.", "The remaining notes are on the crystal's structure and ground state.", "The gap in r²SCAN+rVV10 is typically 20 to 30% too narrow, by our tests.", "With spin–orbit coupling a gap in r²SCAN+rVV10 is usually too narrow, so it needn't be nearer the real one than the gap without."], "caution": "The crystal's structure or ground state is in some doubt; see the notes after the results.", "structure": {"cell": {"a": 11.857, "b": 11.857, "c": 17.959, "beta": 99.49}, "sites": [["Cs", "8f", 0.0375, 0.1872, 0.4001], ["Cs", "8f", 0.2143, 0.4374, 0.1067], ["Ga", "8f", 0.1038, 0.1887, 0.6703], ["Ga", "8f", 0.1438, 0.4365, 0.8291], ["Te", "4e", 0, 0.4259, 0.25], ["Te", "4e", 0, 0.9485, 0.25], ["Te", "8f", 0.0433, 0.313, 0.9213], ["Te", "8f", 0.2077, 0.0622, 0.5802], ["Te", "8f", 0.2388, 0.1875, 0.2503]], "relaxed_in": "r²SCAN+rVV10", "starting_structure": "a measured one from the Crystallography Open Database"}, "values": {"filled_shells": {"Cs 5p": {"electrons_per_atom": 6.0, "centre_eV": -8.48, "lower_mark_eV": -8.8, "upper_mark_eV": -8.3}, "Ga 4s": {"electrons_per_atom": 1.1, "centre_eV": -6.62, "lower_mark_eV": -11.3, "upper_mark_eV": -4.2}, "Ga 4p": {"electrons_per_atom": 1.9, "centre_eV": null, "lower_mark_eV": null, "upper_mark_eV": -1.4}, "Te 5s": {"electrons_per_atom": 1.7, "centre_eV": -10.33, "lower_mark_eV": -11.3, "upper_mark_eV": -6.6}, "Te 5p": {"electrons_per_atom": 4.6, "centre_eV": -1.59, "lower_mark_eV": -4.4, "upper_mark_eV": -0.4}}, "shares_within_0.3_eV_of_the_valence_band_top_percent": {"Te 5p": 95, "Ga 4p": 1, "the rest": 3}, "shares_within_0.3_eV_of_the_conduction_band_bottom_percent": {"Te 5p": 37, "Ga 4s": 34, "Ga 4p": 7, "Te 5s": 6, "the rest": 15}, "shares_of_the_highest_filled_state_percent": {"Te 5p": 96, "the rest": 3}, "shares_of_the_lowest_empty_state_percent": {"Te 5p": 37, "Ga 4s": 36, "Te 5s": 6, "Ga 4p": 3, "the rest": 18}}, "ground_state": {"method": "r²SCAN+rVV10", "program": "our DFT code", "energy_above_hull_meV_per_atom": 0, "magnetic_order": "none"}, "notes_on_the_results": {"notes": ["Part of Ga 4p lies far down, among the s bands, which pull its lower mark down to −10.6 eV, and can pull its centre too, which comes out at −4.31 eV, so neither is given as a value.", "The highest energy at which Cs 5p holds most of the states is −8.21 eV, and the next band begins 2.10 eV above that.", "The remaining notes are on the crystal's structure and ground state.", "Only estimates put some other structures of this formula higher, so one may still be lower. They rest partly on a stored DFT result in our DFT code's r²SCAN, shifted by a fit to the scale of our DFT code's r²SCAN+rVV10, and partly on a structure that a learned potential relaxed, and DFT didn't.", "The ground state's band edges weren't searched for again with spin–orbit coupling, so its gap with that may be too wide."]}, "run_times": {"this_property": ["Our DFT code, r²SCAN+rVV10 single point with density of states (32 atoms, 3×3×3 k-mesh, 196-point k-mesh for the density of states): 4.7 min on 16 vCPUs (AMD EPYC)."]}}